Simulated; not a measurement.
{"formula": "BeSnAs2", "space_group": "I-42d", "property": "point defect", "of": {"defect": "Sn on Be's site"}, "method": {"name": "r²SCAN supercell at one k-point, searched from several starting structures in PBEsol, corrected for its size, and set against HSE06's band edges", "program": "VASP 6.6.1, with our DFT code for the band edges and the permittivity, and pydefect 0.10.1 for the correction", "known_error": "This sort of defect wasn't checked systematically, but donors' levels deeper than 0.1 eV were 0.4 eV from measured ones on average, and anion vacancies' 0.6 eV; formation energies were 0.5 eV off for Schottky and Frenkel pairs, nearly all in halides, and a like calculation of neutral oxygen vacancies was 0.8 eV off."}, "notes": ["Charges from +2 to 0 were calculated, in a supercell of 48 atoms whose images lie 10.5 Å apart. There, at one mean-value k-point, away from Γ, VASP relaxed eight defect structures with PBEsol, and then, with r²SCAN, the best at each charge that the defect held. A relaxation stops, often at its first step in the second functional, once it is predicted to gain under 4 meV more in the first or 8 meV in the second, and that gain is counted. One that runs out of steps may have up to 50 meV left. The size correction (after Kumagai and Oba) uses a static permittivity of 13.2 to 13.3 by axis.", "Only the nearest neighbours are listed, so longer bonds may be left out.", "The remaining notes are on the crystal's structure and ground state.", "With spin–orbit coupling a gap in r²SCAN is usually too narrow, so it needn't be nearer the real one than the gap without."], "caution": "Some of these results are doubtful; see the notes after them.", "values": {"host_band_gap_eV": 1.33, "stable_charges": [2, 1, 0], "further_charges_may_be_stable": true, "transition_levels": [{"charges": "+2/+1", "above_valence_band_eV": 1.23, "below_conduction_band_eV": 0.1, "kind": "shallow donor"}, {"charges": "+1/0", "above_valence_band_eV": 1.31, "below_conduction_band_eV": 0.03, "kind": "shallow donor"}], "formation_energy_with_fermi_level_at_valence_band_top_eV": {"+2": -0.12, "+1": 1.12, "0": 2.43}, "formation_energy_with_fermi_level_in_mid_gap_eV": 1.22, "growth_for_these_energies": {"favours_the_defect": "most", "chemical_potentials_from_elements_at_0_K_eV": {"Sn": 0.0, "Be": -0.7}, "in_equilibrium_with": ["solid SnAs (structure by analogy)"]}, "opposite_growth": {"chemical_potentials_from_elements_at_0_K_eV": {"Sn": -0.29, "Be": -0.1}, "in_equilibrium_with": ["solid BeAs₂ (structure by analogy)", "solid Be₃As₂ from our own calculations"], "adds_to_formation_energy_eV": 0.89}}, "structure": {"cell": {"a": 5.613, "c": 11.295}, "sites": [["Be", "4a", 0, 0, 0], ["Sn", "4b", 0, 0, 0.5], ["As", "8d", 0.1974, 0.25, 0.125]], "relaxed_in": "r²SCAN", "starting_structure": "a calculated one from the Materials Project"}, "ground_state": {"method": "r²SCAN", "program": "our DFT code", "energy_above_hull_meV_per_atom": 0, "magnetic_order": "none"}, "notes_on_the_results": {"notes": ["Aligned by the mean electrostatic potential, HSE06's valence-band top lies 0.19 eV below r²SCAN's, and its conduction-band bottom 0.16 eV above r²SCAN's, whose gap is 0.98 eV with the supercell's settings. These values leave out spin–orbit coupling, which narrows the ground state's gap by 0.11 eV. Unless it is said below, a deep level stays put while those edges move, so its depth changes by that edge's shift.", "The level (+2/+1) is shallow: no deeper state of its electron was found by a search that began in PBEsol, and a hydrogen-like model with a calculated band mass of 0.33 free-electron masses binds it by roughly 0.1 eV. The level (+1/0) is shallow: no deeper state of its electron was found by a search that began in PBEsol, and a hydrogen-like model with a calculated band mass of 0.33 free-electron masses binds it by roughly 0.025 eV.", "At a charge of +2, it has 4 As at 2.56 Å, where Be had 4 As at 2.28 Å.", "No run was made at a negative charge, since the search stops where PBEsol shows no level of the defect's own for more electrons, so such a state isn't ruled out.", "With the Fermi level less than 0.06 eV above the valence-band top its energy is below zero, so it would form until it had pushed the Fermi level back.", "The remaining notes are on the crystal's structure and ground state.", "At its size, the gap in r²SCAN is typically 20 to 40% too narrow, by our tests, and can be under half the real one."]}, "run_times": {"this_property": ["Our DFT code, r²SCAN single point (8 atoms, 75 k-points): 9 s on 4 vCPUs (Intel Xeon Platinum 8375C).", "Our DFT code, HSE06 single point with band energies, 2 runs (8 atoms, 75 k-points, bands at 1 k-point): 29 s each on 16 vCPUs.", "Our DFT code, r²SCAN single point with band energies (8 atoms, 5×5×5 k-mesh, bands at 4 k-points): 6 s on 4 vCPUs (AMD EPYC).", "Our DFT code, r²SCAN DFPT Γ-point phonons, permittivity and Born charges with their ground state (8 atoms, 147 k-points, 8×8×8 k-mesh for the density and further k-points of its own for the field's response): 5.8 min on 4 vCPUs (Intel Xeon Platinum 8375C).", "pydefect, finite-size charge corrections, 4 runs: 2 s each on 4 vCPUs (AMD EPYC), summing to 8 s.", "Its runs, timed or not, include those on the perfect crystal, and any on an element, but not those behind its hull of competing phases."]}}